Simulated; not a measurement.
{"material": "amorphous Dy₀.₉Zr₀.₁O₁.₅₅ on GaN", "family": "amorphous insulators on GaN and silicon carbide", "design": {"channel": "GaN", "host": "Dy", "guest": "Zr", "share": 0.1, "nitrogen": 0}, "what": "one cell of amorphous Dy₀.₉Zr₀.₁O₁.₅₅", "formula": "Dy34Zr4O59", "method": "Quenched from the melt with the learned potential PET-MAD, which also gave the vibrations, and relaxed with its cell in r²SCAN (our DFT code). The gap with vibrations is from one snapshot, so its difference from the gap at rest is noisy. A gap is at Γ. It passes over one filled level for every 20 anions, and up to as many empty ones that are spread over fewer than ten atoms. The optical permittivity is from r²SCAN in VASP.", "check_against_measurements": {"summary": "Barriers for holes were compared with 18 photoemission values from three groups, mostly of simple oxides on GaN. A change of insulator within one group's values was 0.63 eV off, against 1.03 eV for predicting no change, but among the metal oxides alone it was hardly better than predicting no change. Barriers for electrons failed the same check (1.6 eV off, no better than no change), and oxynitrides, the interface's own dipole and the other properties are unchecked.", "properties": {"barrier for holes": {"bar": "missed, with an error in a change of 0.63 eV, where 0.5 was allowed and predicting no change gives 1.03", "least_change_taken_as_resolved": "0.65 eV"}}, "failed": {"barrier for electrons": "an error in a change of 1.63 eV, against a bar of 0.50 and 1.60 for predicting no change"}}, "known_limit": "Against 12 measured cases on GaN and SiC, ten of this method's conduction edges were within about 0.8 eV, as often high as low. MgO's was about 3 eV too low, and that of an oxide of Al and Ti 1.5 eV too high. So a change in the barrier for electrons between insulators was no better than predicting none. Where our DFT code holds a lanthanide's 4f shell in the core, it uses pslibrary's PAW files with an added f projector. That projector was set by agreement with VASP, so a repeat in VASP isn't wholly independent.", "caveats": ["The learned potential treated Dy as Y. DFT has Dy with its 4f shell in the core, so the edges leave out any 4f levels.", "By our own rule, a cell is partly crystallised if its cations' strongest Bragg peak is over half a perfect crystal's. Glassy ones have 0.15 to 0.4 of it, and some lie between.", "The hybrid's gaps of these glasses can miss those of real films by about 2 eV either way. Silica's is 9.9 eV against a measured 8.9 (Afanas'ev and Stesmans, 2000), and MgO's barriers on GaN are 2.3 eV for holes and 0.1 for electrons, against a measured 1.2 and 2.8 (Supardan and colleagues, 2019)."], "quench_ps": 13.8, "partly_crystallised": false, "density_g_cm3": 8.032, "optical_permittivity_zz": 3.928, "gap_ev": {"r2scan": 4.128, "hse06": 5.127, "dielectric_dependent_pbe0": 5.902, "dielectric_dependent_pbe0_with_vibrations": 5.695}, "cations": {"Dy": {"anions_around": 6.382, "median_bond_angstrom": 2.29}, "Zr": {"anions_around": 5.75, "median_bond_angstrom": 2.099}}, "largest_force_left_ev_angstrom": 0.035, "structure_from_learned_potential": {"lattice_angstrom": [[11.243, 0.0, 0.0], [0.0, 11.243, 0.0], [0.0, 0.0, 11.243]], "sites_fractional": [["Dy", 0.7518, 0.8623, 0.326], ["O", 0.5352, 0.3192, 0.1007], ["Dy", 0.2944, 0.7911, 0.9776], ["O", 0.0253, 0.8274, 0.4858], ["O", 0.5386, 0.1461, 0.9059], ["O", 0.3367, 0.4548, 0.2582], ["Dy", 0.4801, 0.0361, 0.455], ["Dy", 0.5138, 0.702, 0.6494], ["Dy", 0.0221, 0.8355, 0.125], ["Dy", 0.505, 0.0713, 0.1529], ["Dy", 0.4673, 0.4948, 0.0833], ["Dy", 0.7662, 0.2239, 0.5149], ["Dy", 0.662, 0.314, 0.2497], ["O", 0.0528, 0.1167, 0.7214], ["O", 0.9011, 0.3725, 0.557], ["O", 0.9169, 0.6667, 0.1864], ["Zr", 0.9858, 0.4816, 0.6686], ["O", 0.6552, 0.7544, 0.1587], ["Dy", 0.9976, 0.2544, 0.8521], ["O", 0.3388, 0.1773, 0.1264], ["O", 0.1155, 0.3525, 0.702], ["O", 0.5134, 0.9182, 0.6301], ["O", 0.6318, 0.3689, 0.7885], ["O", 0.0958, 0.9679, 0.258], ["Dy", 0.2981, 0.5967, 0.4632], ["O", 0.3595, 0.9395, 0.311], ["Dy", 0.102, 0.9845, 0.8561], ["Zr", 0.7519, 0.6033, 0.1207], ["O", 0.8261, 0.185, 0.9064], ["Dy", 0.0633, 0.3321, 0.4357], ["O", 0.7921, 0.6845, 0.4062], ["O", 0.627, 0.547, 0.6207], ["O", 0.8118, 0.0258, 0.4319], ["O", 0.2792, 0.7689, 0.5689], ["O", 0.8273, 0.6604, 0.9547], ["Dy", 0.4642, 0.7903, 0.2434], ["O", 0.9808, 0.8824, 0.7247], ["O", 0.2938, 0.0161, 0.5442], ["O", 0.6858, 0.1429, 0.1373], ["Zr", 0.3228, 0.2819, 0.293], ["Dy", 0.6252, 0.0604, 0.7472], ["O", 0.4575, 0.8924, 0.0655], ["O", 0.9053, 0.4322, 0.827], ["O", 0.12, 0.5824, 0.7829], ["Dy", 0.815, 0.0397, 0.0324], ["O", 0.7931, 0.0981, 0.6656], ["O", 0.3012, 0.0551, 0.783], ["Dy", 0.8368, 0.8096, 0.8231], ["O", 0.1806, 0.9327, 0.0313], ["O", 0.0453, 0.1391, 0.4759], ["Dy", 0.1992, 0.8934, 0.4038], ["O", 0.1847, 0.697, 0.3218], ["O", 0.0938, 0.5616, 0.5337], ["O", 0.1561, 0.1759, 0.9377], ["O", 0.0456, 0.4753, 0.2996], ["O", 0.4278, 0.7805, 0.8212], ["O", 0.5829, 0.9443, 0.3132], ["Dy", 0.9443, 0.0878, 0.3037], ["O", 0.5724, 0.17, 0.5846], ["O", 0.6381, 0.3641, 0.4467], ["O", 0.9019, 0.6409, 0.7089], ["O", 0.4792, 0.1894, 0.3237], ["Dy", 0.9852, 0.6499, 0.3815], ["O", 0.3593, 0.2918, 0.7264], ["Dy", 0.7242, 0.5432, 0.798], ["Dy", 0.5234, 0.363, 0.6299], ["Dy", 0.2726, 0.4634, 0.7725], ["O", 0.3856, 0.535, 0.6314], ["Dy", 0.1865, 0.5586, 0.1704], ["Dy", 0.9615, 0.3468, 0.166], ["O", 0.9674, 0.1557, 0.1139], ["Dy", 0.1614, 0.1042, 0.1212], ["O", 0.1427, 0.2489, 0.2633], ["Dy", 0.671, 0.2861, 0.9603], ["O", 0.7909, 0.4133, 0.0988], ["Dy", 0.5839, 0.7844, 0.9536], ["O", 0.6269, 0.5167, 0.2335], ["O", 0.077, 0.4391, 0.0436], ["Dy", 0.0915, 0.7389, 0.6576], ["O", 0.2642, 0.3066, 0.4653], ["O", 0.6997, 0.9336, 0.8988], ["O", 0.4816, 0.6735, 0.4263], ["O", 0.6141, 0.5771, 0.9802], ["O", 0.1302, 0.6904, 0.036], ["O", 0.8585, 0.2695, 0.3281], ["Dy", 0.6476, 0.5608, 0.4254], ["O", 0.9471, 0.9074, 0.9609], ["O", 0.3452, 0.4233, 0.9458], ["O", 0.3663, 0.6639, 0.1157], ["Dy", 0.3583, 0.221, 0.9178], ["Dy", 0.9453, 0.01, 0.5868], ["Dy", 0.0044, 0.5766, 0.9378], ["O", 0.203, 0.8323, 0.7942], ["Zr", 0.3393, 0.9082, 0.6947], ["O", 0.8643, 0.9358, 0.1969], ["O", 0.6612, 0.7279, 0.7738], ["Dy", 0.22, 0.1824, 0.6338]]}, "structure_after_r2scan": {"lattice_angstrom": [[11.234, -0.269, -0.157], [-0.269, 11.17, -0.121], [-0.157, -0.121, 11.269]], "sites_fractional": [["Dy", 0.754, 0.8578, 0.3237], ["O", 0.5281, 0.3166, 0.1116], ["Dy", 0.2935, 0.7961, 0.9773], ["O", 0.0297, 0.8292, 0.486], ["O", 0.5304, 0.1463, 0.9133], ["O", 0.3376, 0.4584, 0.256], ["Dy", 0.4875, 0.0313, 0.4574], ["Dy", 0.5134, 0.702, 0.654], ["Dy", 0.018, 0.8402, 0.1192], ["Dy", 0.4925, 0.0778, 0.1531], ["Dy", 0.4638, 0.4927, 0.0874], ["Dy", 0.7705, 0.2206, 0.5101], ["Dy", 0.6656, 0.3181, 0.254], ["O", 0.0656, 0.103, 0.7051], ["O", 0.9017, 0.3674, 0.5573], ["O", 0.9118, 0.6762, 0.1967], ["Zr", 0.9884, 0.4786, 0.671], ["O", 0.6537, 0.7519, 0.1568], ["Dy", 0.9617, 0.2275, 0.8101], ["O", 0.3286, 0.1815, 0.1223], ["O", 0.1144, 0.3476, 0.6845], ["O", 0.5175, 0.9174, 0.6355], ["O", 0.6347, 0.3552, 0.7864], ["O", 0.0973, 0.9726, 0.2529], ["Dy", 0.296, 0.5967, 0.4666], ["O", 0.3642, 0.9353, 0.3086], ["Dy", 0.1061, 0.9844, 0.8504], ["Zr", 0.7513, 0.6022, 0.1212], ["O", 0.7933, 0.1761, 0.9009], ["Dy", 0.0653, 0.3388, 0.4387], ["O", 0.7927, 0.6863, 0.4153], ["O", 0.6239, 0.5409, 0.6245], ["O", 0.815, 0.0274, 0.4326], ["O", 0.2798, 0.7693, 0.5713], ["O", 0.837, 0.66, 0.96], ["Dy", 0.466, 0.7901, 0.2446], ["O", 0.9762, 0.8773, 0.7219], ["O", 0.304, 0.0155, 0.5415], ["O", 0.6792, 0.1465, 0.1416], ["Zr", 0.32, 0.2847, 0.2925], ["Dy", 0.6482, 0.0847, 0.7653], ["O", 0.4604, 0.8926, 0.0673], ["O", 0.9065, 0.4186, 0.8235], ["O", 0.1253, 0.5786, 0.7845], ["Dy", 0.8034, 0.0408, 0.0396], ["O", 0.8249, 0.1235, 0.673], ["O", 0.299, 0.0569, 0.7819], ["Dy", 0.8374, 0.8074, 0.8284], ["O", 0.1852, 0.9401, 0.0279], ["O", 0.0565, 0.1382, 0.4736], ["Dy", 0.2016, 0.8962, 0.3986], ["O", 0.1868, 0.7021, 0.3271], ["O", 0.0895, 0.5628, 0.535], ["O", 0.1307, 0.1781, 0.9257], ["O", 0.0496, 0.4793, 0.3026], ["O", 0.4278, 0.779, 0.8224], ["O", 0.5887, 0.9409, 0.3193], ["Dy", 0.9501, 0.0916, 0.3033], ["O", 0.5877, 0.1668, 0.5886], ["O", 0.6423, 0.3632, 0.4464], ["O", 0.904, 0.6338, 0.7193], ["O", 0.4693, 0.1866, 0.3287], ["Dy", 0.9848, 0.6523, 0.382], ["O", 0.3615, 0.29, 0.7213], ["Dy", 0.7261, 0.5362, 0.7979], ["Dy", 0.5257, 0.3561, 0.6259], ["Dy", 0.2743, 0.4582, 0.7684], ["O", 0.3831, 0.5386, 0.6334], ["Dy", 0.1894, 0.5677, 0.1744], ["Dy", 0.9624, 0.3496, 0.166], ["O", 0.9543, 0.1591, 0.1151], ["Dy", 0.1468, 0.1139, 0.1087], ["O", 0.1367, 0.2506, 0.2631], ["Dy", 0.6608, 0.2941, 0.9708], ["O", 0.7897, 0.4141, 0.1051], ["Dy", 0.5813, 0.7817, 0.9547], ["O", 0.6298, 0.5178, 0.2371], ["O", 0.0799, 0.4483, 0.0529], ["Dy", 0.0918, 0.7379, 0.6585], ["O", 0.2681, 0.3198, 0.4633], ["O", 0.6977, 0.9317, 0.8945], ["O", 0.482, 0.6733, 0.4302], ["O", 0.6181, 0.5636, 0.9809], ["O", 0.1274, 0.697, 0.0399], ["O", 0.8663, 0.2716, 0.3309], ["Dy", 0.6437, 0.5626, 0.4305], ["O", 0.9457, 0.9227, 0.9606], ["O", 0.3518, 0.4168, 0.94], ["O", 0.3663, 0.6627, 0.1094], ["Dy", 0.3509, 0.2161, 0.9106], ["Dy", 0.9506, 0.0023, 0.5782], ["Dy", 0.0082, 0.5709, 0.9356], ["O", 0.2058, 0.8324, 0.7935], ["Zr", 0.3458, 0.9099, 0.6947], ["O", 0.8626, 0.9369, 0.1961], ["O", 0.6604, 0.7179, 0.783], ["Dy", 0.2217, 0.1791, 0.6206]]}, "run_times": ["r²SCAN and HSE06 on the channel's crystal in our DFT code (4 atoms): 11 s on 16 vCPUs (Intel Xeon).", "melt, quench and vibrations of the glass with PET-MAD, 6 runs (97 atoms): 783 to 2,592 s each on 4 vCPUs (AMD EPYC, Intel Xeon).", "r²SCAN relaxation of the glass in our DFT code, 6 runs (97 atoms): 137 to 662 s each on 16 vCPUs (AMD EPYC, Intel Xeon).", "levels of the glass in our DFT code, once with HSE06 and twice with dielectric-dependent PBE0, 6 runs (97 atoms): 318 to 1,573 s each on 16 vCPUs (Intel Xeon).", "melt and quench of the insulator on the channel with PET-MAD, 10 runs (279 atoms): 537 to 4,235 s each on 16 vCPUs (AMD EPYC, Intel Xeon).", "r²SCAN relaxation of the stack in our DFT code, 10 runs (369 atoms): 429 to 1,408 s each on 16 vCPUs (Intel Xeon)."]}